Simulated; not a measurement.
{"formula": "Rb6PbBr8", "space_group": "R-3", "property": "refractive index and optical absorption", "method": {"name": "r²SCAN with spin–orbit coupling, by independent particles, with the shift that would give HSE06's gap without the coupling, and without excitons, local fields or phonons", "program": "dft", "known_error": "In our tests it missed 15 measured gaps of compounds of Tl, Pb or Bi by 0.4 eV on average, mostly too low, and eight refractive indices were 4% too high."}, "notes": ["Each transition is smeared by 0.1 eV, which limits how well an onset is placed.", "In our tests on five halides of Tl or Pb, HSE06's gap with the coupling was 0.4 to 1.0 eV narrower than the measured one.", "The remaining notes are on the crystal's structure and ground state.", "Without spin–orbit coupling, the gap in r²SCAN+rVV10 of a halide of Tl or Pb is typically about 10% too narrow.", "With spin–orbit coupling a gap in r²SCAN+rVV10 is usually too narrow, so it needn't be nearer the real one than the gap without."], "structure": {"cell": {"a": 9.961, "c": 20.009}, "sites": [["Rb", "18f", 0.0154, 0.403, 0.9208], ["Pb", "3a", 0, 0, 0], ["Br", "6c", 0, 0, 0.3415], ["Br", "18f", 0.0084, 0.2547, 0.086]], "relaxed_in": "r²SCAN+rVV10", "starting_structure": "a calculated one from the Alexandria database"}, "values": {"refractive_index_at_long_wavelengths": 1.75, "electronic_permittivity": 3.06, "refractive_index_at_589_nm": 1.8, "birefringence_at_long_wavelengths": 0.005, "birefringence_at_589_nm": 0.007, "abbe_number": 20, "onset_of_direct_absorption_at_1_per_μm_eV": 4.11, "onset_above_band_gap_eV": 0.04, "onset_of_direct_absorption_at_10_per_μm_eV": 4.11, "direct_absorption_at_589_nm_per_μm": 0, "efficiency_of_an_ideal_solar_cell_0.5_μm_thick_by_direct_absorption_percent": 0.0}, "ground_state": {"method": "r²SCAN+rVV10", "program": "dft", "energy_above_hull_meV_per_atom": 22, "magnetic_order": "none"}, "notes_on_the_results": {"notes": ["Every transition is moved up by 0.46 eV, which without the coupling would make the least direct gap 4.99 eV, as in HSE06. The coupling narrows r²SCAN's least direct gap by 0.88 eV, to 3.66 eV, which the shift makes 4.11 eV. It narrows r²SCAN's band gap by 0.86 eV, and the same change turns the 4.93 eV in HSE06 into 4.07 eV.", "Up to 11 eV, the mean ε₂, smoothed by 0.1 eV, has peaks of 2.7 at 5.3 eV, 3.4 at 6.5 eV, 3.6 at 8.5 eV and 3.1 at 9.9 eV.", "Without the coupling, by the same functional and shift, absorption would reach 1 per μm at 4.99 eV, which is 0.06 eV above its band gap of 4.93 eV; the index at 589 nm would be 1.78; the Abbe number would be 24.8; a film's efficiency would be 0.0%."]}, "run_times": {"this_property": ["r²SCAN single point, 2 runs (15 atoms): 5 s (3×3×3 k-mesh) and 9 s (80 k-points) on 4 vCPUs (AMD EPYC).", "r²SCAN single point with band energies, 3 runs (15 atoms, 3×3×3 k-mesh): from 6 s (bands at 33 k-points) to 28 s (bands at 40 k-points) on 16 vCPUs (AMD EPYC), summing to 40 s.", "HSE06 single point with band energies (15 atoms, 16 k-points, bands at 3 k-points): 19 s on 16 vCPUs (AMD EPYC).", "r²SCAN+SOC single point with band energies (15 atoms, 3×3×3 k-mesh, with a search for the band edges over many further k-points): 8 s on 16 vCPUs (AMD EPYC).", "r²SCAN+SOC single point with independent-particle optics (15 atoms, 3×3×3 k-mesh, 9×9×9 k-mesh for the optics, 318 bands): 7.0 min on 16 vCPUs (AMD EPYC).", "r²SCAN single point with independent-particle optics (15 atoms, 3×3×3 k-mesh, 9×9×9 k-mesh for the optics, 159 bands): 59 s on 16 vCPUs (Intel Xeon).", "r²SCAN single point with independent-particle optics (15 atoms, 50 k-points, 159 bands, k·p interpolation between the k-points): 40 s on 4 vCPUs (AMD EPYC).", "Together these used 2.5 vCPU-hours."]}}